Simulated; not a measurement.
{"formula": "Zr3GaC2", "space_group": "P6_3/mmc", "property": "dilute substitutional solute", "of": {"solute": "Al"}, "method": {"name": "r²SCAN supercell, relaxed in a fixed cell and corrected for its strain", "program": "dft", "known_error": "In pure non-magnetic metals, plain r²SCAN missed 22 measured heats of solution by 0.13 eV on average and up to 0.5, 32 changes of volume by 0.6 Å³ and up to 3.8, with transition metals' the worst, and 18 bindings with a vacancy by 0.07 eV and up to 0.2, and all three heats at saturation were 0.3 to 0.7 eV too high; no compound was checked."}, "notes": ["One atom of Al took the place of one of Ga or Zr or C in a supercell of 108 atoms that repeats every 10.0 Å, and the atoms were relaxed in the fixed cell. Each of four unlike sites was calculated.", "An element's sites are numbered in the order in which the structure lists them."], "structure": {"cell": {"a": 3.345, "c": 19.485}, "sites": [["Zr", "2a", 0, 0, 0], ["Zr", "4f", "1/3", "2/3", 0.1333], ["Ga", "2b", 0, 0, 0.25], ["C", "4f", "1/3", "2/3", 0.5726]], "relaxed_in": "r²SCAN", "starting_structure": "a calculated one, made by putting other elements into a structure from the Materials Project or the Crystallography Open Database and relaxing it with the learned potential PET-OMat"}, "values": {"replaces": "Ga", "heat_of_solution_from_its_element_eV": -0.43, "chemical_potential_of_the_replaced_atom_for_that_heat_from_its_element_eV": -0.84, "heat_of_solution_at_saturation_eV": 0.18, "change_of_volume_Å3_per_solute_atom": 1.2}, "ground_state": {"method": "r²SCAN", "program": "dft", "energy_above_hull_meV_per_atom": 0, "magnetic_order": "none"}, "notes_on_the_results": {"notes": ["Its heat of solution on Ga is −0.43 eV, counted from fcc Al (space group Fm-3m), so dissolving it gives off heat. That is for the growth of the host that favours the solute most, with a chemical potential, counted from the element at 0 K, of −0.84 eV for Ga, in equilibrium with solid ZrGa from the Materials Project, solid Zr₄GaC₃ from OQMD and solid Zr₆GaC₄ from Alexandria. The heat would be 1.47 eV on Zr2, 2.85 eV on Zr1 and 3.66 eV on C, in the growth that favours each. So those differences needn't be site preferences. The Al prefers the site of Ga to that of Zr2 by 2.21 eV where the host is grown poorest in Ga or C, and the site of Ga to that of Zr2 by 1.59 eV where it is poorest in Zr. At saturation the heat on Ga is 0.18 eV, with chemical potentials, counted from the elements at 0 K, of −0.61 eV for Al and −0.84 eV for Ga, in equilibrium with solid ZrGa from the Materials Project, solid Zr₄GaC₃ from OQMD, solid ZrAl₂ from the Materials Project and solid Zr₆GaC₄ from Alexandria. That heat depends on how stable solid Zr₄GaC₃ and solid Zr₆GaC₄ really are, for which only a predicted structure was used. The higher the heat at saturation, the less dissolves.", "With the Al on Ga, relaxing moves the nearest atoms: 6 Zr by 0.02 Å outwards; 6 Ga by 0.06 Å inwards. The Al stays on the site, and as nearest neighbours has 6 Zr at 3.00 Å and 6 Ga at 3.29 Å. By the cell's stress and the host's bulk modulus, each atom of Al would swell the crystal by 1.2 Å³, or 8% of a mean atom's volume. This state has no moments, and no run started with one on the solute.", "On Zr2 the Al would change the volume by −5.5 Å³, and has 3 C at 2.14 Å. On Zr1 it would change the volume by −4.5 Å³, and has 6 C at 2.36 Å. On C it would change the volume by +13.6 Å³, and has 6 Zr at 2.50 to 2.60 Å.", "No site between the atoms was calculated. Each cell was relaxed again after the Al had been pushed 0.3 Å off its place, so that no symmetry could hold it. That gained no more than 0.02 eV. A lower form may still have been missed. Zero-point motion and the entropy of vibrations are left out."]}, "run_times": {"this_property": ["Choice of a supercell: 2 s on 16 vCPUs (AMD EPYC).", "r²SCAN single point, 3 runs (12 atoms, 972 k-points): 22 to 37 s each on 4 vCPUs (Intel Xeon), summing to 82 s.", "r²SCAN single point, 8 runs (108 atoms): from 80 s to 6.2 min (both of those: 108 k-points) on 16 vCPUs, summing to 19 min.", "r²SCAN relaxation in a fixed cell, 12 runs (108 atoms, 18 k-points): from 45 s (4 steps) to 5.0 min (6 steps) on 16 vCPUs, summing to 24 min.", "Together these used 11 vCPU-hours.", "Its runs, timed or not, include those on the perfect crystal, but not any shared ones behind its elements' energies and its competing phases."]}}